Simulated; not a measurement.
{"subject": "Segregation of Si in place of Al to the coincidence interface of Al3Sc(111) with N-terminated WC-type TaN(0001)", "series": ["Guests in place of Al at the coincidence interface of Al3Sc(111) with N-terminated WC-type TaN(0001), in which the guest changes", "Si in place of Al at the interfaces of Al3Sc (L12), in which the other material or the faces that meet changes"], "method": "Plane-wave PAW r²SCAN, at a cutoff of 510 eV, with no spin–orbit coupling, zero-point energy or entropy. The periodic cell has 156 sites and one guest for every 0.87 nm² of the interface, 10.0 Å from its images. Its size is fixed, and its second interface, whose atoms are held, is 13.1 Å away across the Al3Sc. The learned potential PET-MAD proposed forms at the interface from 24 starts. r²SCAN relaxed 2 of those forms, mostly the likeliest to be lowest. The perfect crystal, in a cell of 108 sites, was searched likewise. Throughout, the perfect crystal included, the guest replaces one Al atom. It may prefer another sort of site, which isn't compared here. A guest beside a vacancy wasn't tried, and a large one may lie lower there. Nor was it tried on the sites of the TaN or inside that, where it may lie lower. Relaxations ran to 0.015 eV/Å, looser than the program's default, on 4 k-points with a Gaussian smearing of 0.25 eV. Each energy is a single point on 28 k-points, at a smearing of 0.15 eV, with a search for lower electronic states, extrapolated to no smearing. In those the program solves a few k-points and interpolates to the rest, which isn't its default, and the search's trials take a coarser mesh. The other cells' meshes are about as dense. The other methods are such single points on r²SCAN's lowest structures, scaled to their own volume of Al3Sc: PBEsol (480 eV, lengths × 0.9961) and RPBE (480 eV, lengths × 1.0128). Neighbours are an element's atoms up to 1.25 times as far as its nearest. A Bader charge is left out where the program warned that the basins are ill-defined. A segregation energy is a form's energy less that of the guest's lowest form in the perfect crystal, so a negative one means that the interface binds it. Whether the guest would dissolve or precipitate isn't tested.", "known_errors": "In our tests on 6 cases at interfaces, twice the area moved the lowest segregation energy by 0.04 eV on average (8% of the mean size, and at most 0.11 eV), and the change in the work of separation by 0.07 eV on average (8% of the mean size, and at most 0.18 eV). Harder searches on other potentials found a form over 0.05 eV lower, in the bulk or at the interface, in none of 20 random cases, and on the faces in 4 of 20. None of those tests had a compound wire or SiO2. ", "lab_check": "Too few measurements could be compared to pass or fail our segregation energies at interfaces. Against the only one, a loosely measured enthalpy at Al's interface with Al₂O₃, r²SCAN bound the guest too weakly, by 57% of the measured size.", "clean_interface": {"method": "r²SCAN", "surface_cells_of_wire_and_partner": [1, 4], "angle_between_their_shortest_lattice_vectors_deg": 0.0, "wire_strain_percent": 0, "partner_principal_strains_percent": [-1.6, -1.6], "wire_thickness_A": 13.1, "partner_thickness_A": 9.9, "wire_atoms_in_a_full_layer": 12, "wire_atoms_added_at_the_interface": 0, "wires_outer_layers": [{"atoms": 12, "spacing_from_the_partners_first_layer_A": 1.2}], "pairs_across_the_interface": {"Al-N": {"shortest_A": 2.01, "within_2.3_A": {"pairs_per_nm2": 31.1, "mean_A": 2.02}}, "Al-Ta": {"shortest_A": 3.06, "within_3.49_A": {"pairs_per_nm2": 31.1, "mean_A": 3.08}}, "Sc-N": {"shortest_A": 2.17, "within_2.89_A": {"pairs_per_nm2": 10.4, "mean_A": 2.17}}, "Sc-Ta": {"shortest_A": 3.2, "within_4.08_A": {"pairs_per_nm2": 10.4, "mean_A": 3.2}}}, "work_of_separation_J_m2": 5.52, "work_of_parting_one_layer_within_the_wire_J_m2": 2.63, "found_by": "learned potentials' searches over translations and the number of the wire's formula units, with the lowest forms relaxed in r²SCAN. The orientation and termination were chosen, and the interface was kept sharp."}, "in_the_perfect_crystal": [{"form": "in place of Al", "r²SCAN": {"site_without_the_guest": {"neighbours": "4 Sc at a mean 2.89 Å and 8 Al at a mean 2.89 Å", "Voronoi_volume_A3": 17.1}, "guest_to_neighbours_A": {"Sc": [2.83, 2.83, 2.83, 2.83], "Al": [2.9, 2.9, 2.9, 2.9, 2.91, 2.91, 2.91, 2.91]}, "guest_Voronoi_volume_A3": 16.8, "largest_move_of_the_host_A": 0.06, "guest_Bader_charge_e": -1.6}}], "at_the_interface": [{"form": "in place of Al, 3.0 Å from the plane (the roomiest site)", "such_places_per_nm2": 10.37, "r²SCAN": {"site_without_the_guest": {"neighbours": "4 Sc at a mean 2.87 Å, 8 Al at a mean 2.91 Å and 3 N at a mean 3.94 Å", "Voronoi_volume_A3": 17.2}, "guest_to_neighbours_A": {"Sc": [2.72, 2.82, 2.82, 2.83], "Al": [2.9, 2.9, 2.92, 2.92, 2.92, 2.93, 2.97, 2.98]}, "guest_Voronoi_volume_A3": 16.9, "largest_move_of_the_host_A": 0.1, "segregation_energy_eV": -0.12}}, {"form": "in place of Al, 1.2 Å from the plane (the tightest site)", "such_places_per_nm2": 10.37, "r²SCAN": {"site_without_the_guest": {"neighbours": "3 N at a mean 2.02 Å", "Voronoi_volume_A3": 12.8}, "guest_off_that_site_A": 0.7, "guest_to_neighbours_A": {"Al": [2.51, 2.52, 2.91, 2.91, 2.94, 2.94], "Sc": [2.57, 2.83, 2.83], "N": [2.59, 2.6, 2.6]}, "guest_Voronoi_volume_A3": 14.4, "largest_move_of_the_host_A": 0.19, "guest_Bader_charge_e": -1.66, "segregation_energy_eV": 1.27}}], "lowest_form": {"segregation_energy_eV": {"r²SCAN": -0.12, "PBEsol": -0.1, "RPBE": -0.11}, "agreement": "The methods agree on the sign. In r²SCAN, PBEsol and RPBE the interface binds the guest. They span 0.02 eV, or 17% of the largest."}, "cohesion": {"method": "The cell is parted between its two materials by 13 Å of vacuum, with a dipole correction, and relaxed. The change in the work of separation is the guest's energy on the faces less that in its lowest form at the interface (Rice and Wang's measure), so a positive one strengthens it and a negative one embrittles it. This is ideal brittle parting, with no plasticity, and it matters only as far as the guest gathers there. r²SCAN relaxed 2 of the potential's forms on the faces. The two materials stay joined at the cell's second interface.", "lab_check": "This sort missed its lab check, of the sign of a guest's effect on adhesion. With the guest in the lowest form that counted on either face, r²SCAN (in some cases r²SCAN+rVV10) had the right sign in 12 of 13 cases where it lowers a measured adhesion, and in 6 of 11 where it raises one (3 of 11 before we found values on oxides' faces unsound, and stopped counting them). With the guest kept on the wire's face those were 9 of 13 and 9 of 11. Most of the measurements are loose, and a bare face can be far more reactive than a real one.", "doubts": ["Some of these results are doubtful; see the notes after them."], "with_the_guest_on_the_face_of_the_wire": {"form": "in place of Al, 0.1 Å beneath the outermost plane of the face of Al3Sc", "r²SCAN": {"site_without_the_guest": {"neighbours": "6 Al at a mean 2.91 Å and 3 Sc at a mean 2.94 Å"}, "guest_to_neighbours_A": {"Sc": [2.81, 2.82, 2.92], "Al": [2.82, 2.82, 2.84, 2.85, 2.98, 2.98]}, "largest_move_of_the_host_A": 0.09, "guest_Bader_charge_e": -1.46, "change_in_work_function_eV": -0.02, "segregation_energy_eV": -0.57}, "change_in_work_of_separation_eV_per_guest": {"r²SCAN": -0.45, "PBEsol": -0.39, "RPBE": -0.4}, "at_this_coverage": {"r²SCAN": {"J_m2": -0.08, "percent_of_the_clean_work": -1.5}}, "agreement": "The methods agree on the sign. In r²SCAN, PBEsol and RPBE it lowers the work of this parting, which may not be the easiest. They span 0.06 eV, or 13% of the largest."}, "with_the_guest_on_the_face_of_the_other_material": "No form there counted, so there's no value, though that parting may be the easier one.", "notes_on_the_results": {"doubts": ["The clean Al3Sc parts more easily within itself, so this isn't where the joint would break, and its own atoms may also gain by staying on the other face.", "So its faces are metastable, and the value of a guest that disturbs them is unsure by up to about 1.4 eV."]}}, "structure": {"about": "The lowest form at the interface, relaxed in r²SCAN, in Å, from the guest outwards. The interface is normal to z.", "cell": [[8.669, 5.005, 0.0], [-8.669, 5.005, 0.0], [-2.89, 1.668, 22.965]], "atoms": "Si 0.00 0.00 0.00; Sc -1.42 0.82 2.17; Sc 1.41 2.44 -0.07; Sc -1.41 -2.45 -0.07; Sc 1.40 -0.81 -2.31; Al 1.45 -2.51 -0.02; Al 2.90 -0.01 -0.02; Al -1.46 2.53 -0.05; Al -2.92 0.00 -0.05; Al -0.03 -1.71 2.37; Al 1.47 0.88 2.37; Al -0.01 1.68 -2.45; Al -1.47 -0.83 -2.45; N 1.45 -0.84 3.44; N 0.04 1.67 3.54; N -1.43 -0.87 3.54; Al -2.84 -1.70 2.36; Al 0.05 3.31 2.36; Al 2.88 1.67 -2.43; Al -0.01 -3.33 -2.43; Al 2.94 -1.70 2.36; Al -2.91 1.68 -2.44; N -0.02 -3.33 3.55; N 2.87 1.68 3.55; N -2.90 1.68 3.54; Ta 0.01 -0.01 4.94; Sc 4.35 0.83 2.21; Al -1.43 -4.13 2.35; Al 2.86 3.31 2.35; Al -4.32 0.88 2.36; Al -2.92 3.30 2.36; Al -4.33 -2.50 -0.04; Sc 4.33 -2.50 -0.07; Sc -4.34 -0.83 -2.39; Al 2.88 -3.33 -2.43; Al 4.32 -0.84 -2.43; Al 1.44 4.17 -2.43; Al -2.89 -3.33 -2.43; Al 1.44 0.84 -4.79; Al -0.01 -1.67 -4.79; Sc -1.45 0.84 -4.79; N -4.32 -0.84 3.45; N -1.43 4.16 3.45; N -2.84 -3.32 3.55; N 1.46 4.13 3.55; N 4.35 -0.88 3.55; Ta -1.43 2.49 4.94; Ta -2.87 0.00 4.94; Ta 1.46 -2.51 4.94; Ta 2.90 0.00 4.94; Ta 1.46 2.50 4.96; Ta -1.43 -2.51 4.96; Al -5.78 -0.02 -0.04; Al 5.80 0.01 -0.04; Al 2.89 -1.67 -4.78; Al 0.01 3.33 -4.80; Al -2.88 -1.67 -4.79; Al -1.45 -4.16 -4.79; Al 2.88 3.33 -4.79; Sc 4.33 0.83 -4.79; Sc 1.44 -4.17 -4.79; Al -4.34 0.85 -4.79; N 1.46 -0.84 6.39; N 0.01 1.66 6.40; N -1.43 -0.84 6.40; N -5.74 1.68 3.55; Ta -4.32 2.50 4.96; Ta 4.35 2.49 4.94; Al -0.02 0.01 -7.13; N -2.87 1.66 6.40; N 2.91 1.66 6.40; N 0.02 -3.35 6.40; Sc -7.21 0.83 2.21; Ta -5.77 -0.01 4.94; Ta 5.79 -0.01 4.94; Sc 7.22 -0.83 -2.39; Al -1.44 2.48 -7.13; Al -2.87 0.01 -7.13; Al 5.76 -1.67 -4.80; Al 2.91 0.01 -7.12; Al 1.44 -2.53 -7.12; N -1.43 4.16 6.39; N -4.32 -0.84 6.39; N 4.35 -0.84 6.40; Sc 1.45 2.50 -7.24; Sc -1.45 -2.50 -7.24; Ta 0.01 -0.01 7.84; Ta -1.43 2.50 7.84; Ta -2.88 -0.01 7.84; Ta 2.90 -0.01 7.84; Ta 1.45 -2.51 7.84; Ta 1.45 2.50 7.85; Ta -1.43 -2.51 7.85; Al 8.66 -0.01 -0.04; Al 0.02 -4.99 -7.13; Al 4.33 2.47 -7.13; N -5.77 1.66 6.40; N 5.79 1.66 6.40; Sc 4.33 -2.50 -7.24; Al 5.75 0.01 -7.13; Al -5.80 0.02 -7.13; Ta 0.01 5.00 7.84; Ta -4.32 2.50 7.85; Ta 4.34 2.50 7.84; N 1.45 -0.84 9.29; N 0.01 1.66 9.29; N -1.44 -0.84 9.29; Sc 1.45 -0.84 -9.41; N -7.21 -0.84 6.40; Ta -5.77 -0.01 7.84; Ta 5.79 -0.01 7.84; Al 0.04 1.68 -9.65; Al -1.44 -0.87 -9.65; N -2.88 1.66 9.29; N 2.90 1.66 9.29; N 0.01 -3.34 9.29; Ta -8.66 -0.01 4.94; Al 2.87 1.68 -9.65; Al -0.02 -3.33 -9.65; Al -2.91 1.68 -9.65; N -1.44 4.16 9.29; N -4.32 -0.84 9.29; N 4.34 -0.84 9.29; Sc -4.33 -0.84 -9.41; Al 1.45 4.13 -9.65; Al -2.85 -3.33 -9.65; Al 4.34 -0.87 -9.65; Al 2.93 -3.33 -9.65; Ta 0.00 0.00 10.74; N -0.04 0.02 -10.79; N -5.77 1.66 9.29; N 5.79 1.66 9.29; Ta 1.45 2.50 10.74; Ta -1.44 -2.51 10.74; Ta -1.44 2.49 10.74; Ta -2.88 0.00 10.74; Ta 2.90 0.00 10.74; Ta 1.45 -2.51 10.74; N -1.44 2.45 -10.79; N -2.84 0.02 -10.79; N 2.94 0.02 -10.79; N 1.45 -2.56 -10.79; N 1.45 2.50 -10.86; N -1.44 -2.51 -10.86; N -7.21 -0.84 9.29; Ta -4.33 2.50 10.74; Ta 4.34 2.49 10.74; N 4.34 2.45 -10.79; N 0.05 -4.99 -10.79; Sc 7.23 -0.84 -9.41; N 4.34 -2.51 -10.86; Ta -5.78 0.00 10.74; Ta 5.78 0.00 10.74; N 5.74 0.02 -10.79; N -5.81 0.02 -10.79; Ta -8.66 0.00 10.74"}, "run_times": ["relaxations with the learned potential PET-MAD, which propose the guest's sites, 3 runs (108 to 156 atoms): 60 to 147 s each on 16 vCPUs (AMD EPYC, Intel Xeon).", "r²SCAN relaxation, 10 runs (108 to 156 atoms): 76 to 711 s each on 8 vCPUs (AMD EPYC, Intel Xeon).", "r²SCAN single point, with a search for lower electronic states, in the DFT code, 2 runs (108 atoms): 228 to 355 s each on 8 vCPUs (AMD EPYC).", "PBEsol stresses of the perfect crystal, for its lattice, in the DFT code (4 atoms): 5 s on 16 vCPUs (AMD EPYC).", "PBEsol single point, with a search for lower electronic states, in the DFT code, 2 runs (108 atoms): 107 to 137 s each on 8 vCPUs (AMD EPYC).", "RPBE stresses of the perfect crystal, for its lattice, in the DFT code (4 atoms): 5 s on 16 vCPUs (AMD EPYC).", "RPBE single point, with a search for lower electronic states, in the DFT code, 2 runs (108 atoms): 145 to 166 s each on 8 vCPUs (AMD EPYC, Intel Xeon).", "r²SCAN single point, with a search for lower electronic states, in the DFT code, 5 runs (156 atoms): 844 to 4,419 s each on 16 vCPUs (AMD EPYC, Intel Xeon).", "PBEsol single point, with a search for lower electronic states, in the DFT code (156 atoms): 1,285 s on 16 vCPUs (Intel Xeon).", "PBEsol single point, with a search for lower electronic states, in the DFT code, 2 runs (156 atoms): 28 to 46 s each on one H200.", "RPBE single point, with a search for lower electronic states, in the DFT code (156 atoms): 311 s on 16 vCPUs (Intel Xeon).", "RPBE single point, with a search for lower electronic states, in the DFT code, 2 runs (156 atoms): 23 to 92 s each on one H200.", "r²SCAN single point, with a search for lower electronic states, in the DFT code (156 atoms): 187 s on one H200.", "PBEsol single point, with a search for lower electronic states, in the DFT code, 2 runs (156 atoms): 47 to 59 s each on one H100.", "RPBE single point, with a search for lower electronic states, in the DFT code, 2 runs (156 atoms): 101 to 107 s each on one H100."]}